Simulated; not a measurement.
{"film": "amorphous In–Ga oxide (In:Ga = 1:1)", "defect": "one added H", "method": "Plane-wave PAW DFT in VASP 6.6.1, with the potentials In_d, Ga_d_GW, Zn, O and H, at 450 eV, in a periodic amorphous cell of about 72 metal atoms, made self-consistent at the one k-point (¼, ¼, ¼). Each run begins with a rough one in PBEsol, which in a charged cell gives a BRMIX warning, as it starts from neutral atoms. Every run is a single point at a structure that r²SCAN relaxed in our DFT code, in a cell that a learned potential had quenched. A defect's structure is a minimum from a search about one site. It needn't be the lowest there, nor its charge the stable one. The cell has one defect for about 100 O, and a uniform background cancels any charge. Its O are matched to the perfect film's by the least movement, which also names any vacant site, and a distance from the defect is from the nearest of that site and its H. r²SCAN and LAK are meta-GGAs, and HSE06 is a screened hybrid. A quadrupole coupling, as NMR sees it, is C_Q = eQV_zz/h, where V_zz is the largest principal value in size of the electric field gradient at the nucleus, with the atoms at rest and no spin. η is that tensor's asymmetry, from 0 to 1, and near 1 the sign of C_Q means little. Q is 2.85783 for ²H, −25.58 for ¹⁷O, 772 for ¹¹⁵In, 107 for ⁷¹Ga and 122 for ⁶⁷Zn, in mb (Pyykkö, Mol. Phys. 116, 1328, 2018), the last good to 8%. The cores are frozen, so their polarisation is left out. The atoms described are any H, any hydroxyl's O, the nearest metal to any H on metal and, where electrons are trapped, the nearby metal or pair of metals whose spheres gain most s electrons in r²SCAN. Beside an H, those must also match the metals that hold the electrons in our DFT code. If that leaves no O or no metal, the most changed one is added, which is that within 4 Å whose 1s level the defect moves most, up or down. In, Ga and Zn count as bonded to O within 2.65, 2.35 and 2.5 Å, and to H within 2.45, 2.2 and 2.25, and H to O within 1.3.", "film's_making": "The film is modelled by 8 cubic, periodic and stoichiometric cells of 180 atoms, with no surface and no hydrogen of their own. A learned potential cooled each from a melt, at 10 K/ps from 1,900 to 700 K, at no pressure. r²SCAN relaxed the cells to zero pressure, though a cube keeps a shear stress of about 1 GPa, and aged them: it put a vacancy (neutral, and +2) or a proton at each O, or a hydride beside each metal atom, relaxed, undid that and relaxed again, and kept any form that was over 0.04 eV lower with no O–O or metal–metal bond. A wider search can still find lower ones. A sputtered or ALD film isn't made so, and its structure may differ.", "known_errors": "Against PySCF's r²SCAN with all electrons in 11 small molecules, the gradients at In, Ga and Zn were on average 10 to 12% too small with the usual potentials, and 2 to 4% with semicore ones, which free the next s and p shells. With either they were about 4% too small at O, and 3% too large at H. In four cells of amorphous InGaZnO₄, semicore potentials raised In's by 10%, Ga's by 9% and Zn's by 4%. No value here is corrected for that. In five defects' cells with the usual potentials, a cutoff of 600 eV or four k-points moved an element's in r²SCAN by under 1% on average. No larger cell was tried, and no second code has repeated a film.", "lab_check": "Against seven measured couplings of Zn, Ga and O in crystalline oxides and hydroxides, r²SCAN's median miss was 20%, which misses our bar of 15%, LAK's 20% and HSE06's 18%. r²SCAN's were 20 to 26% too small at three Ga, 43% at the one Zn, and up to 17% too large at three O. With semicore potentials, which we tried afterwards, its median miss was 18%. We found none at In or H, or in a film.", "series": "Quadrupole couplings: added H atoms in amorphous In–Ga oxide (In:Ga = 1:1)", "cell": {"name": "cell 7, site 116", "atoms_with_no_defect": "In36 Ga36 O108", "side_Å": 13.26, "film's_density_g/cm³": 6.02}, "charge": "−1", "hydrogen_is": "a hydroxyl", "atoms_within_4_Å_of_the_defect_or_described_below,_by_their_numbers_in_this_cell,_xyz_in_Å": "H 180: 0.00 0.00 0.00; O 96: -0.53 -0.84 -0.01; O 116: 0.83 1.29 0.12; Ga 60: 0.87 0.91 1.98; Ga 68: -0.39 2.41 -0.77; In 15: -1.68 -0.80 -1.78; O 142: 1.81 -1.02 -1.56; Ga 41: 2.45 0.67 -0.97; O 162: -0.91 0.64 2.48; In 26: 0.71 -2.61 -0.35; O 106: -1.29 1.40 -2.00; In 31: -1.89 -1.40 1.71; O 125: 1.51 -0.83 2.35; O 137: -2.86 0.14 0.68; Ga 39: -2.33 1.62 1.61; O 84: -1.08 -2.90 -1.40; O 152: 3.17 0.83 0.95; O 150: -1.58 2.96 0.61; O 156: -0.45 -2.95 1.67; O 168: 1.75 1.46 -2.63; In 4: 1.23 -0.39 -3.55; O 176: -0.69 -1.14 -3.59; Ga 55: 3.32 -0.71 2.01; In 0: 3.48 -2.92 -0.15", "about_this_form": ["Its H is bonded as at charge +1, and metals nearby trap the two further electrons. Except in Ga-rich films with no In, such forms nearly always lie over their site's form at +1 in HSE06, even with the Fermi level at the conduction edge.", "The film doesn't go back once this defect is undone, so its changes include a lasting rearrangement."], "nuclei": [{"nucleus": "²H of atom 180", "is": "a hydroxyl's H", "neighbours_(and_how_many_O_each_metal_has)": "nearest O at 0.995 and 1.54 Å; its O has In at 2.11 Å (5 O), In at 2.18 Å (5 O), In at 2.27 Å (6 O)", "C_Q_MHz": {"r²SCAN": 0.193, "LAK": 0.189, "HSE06": 0.193}, "η": {"r²SCAN": 0.06, "LAK": 0.07, "HSE06": 0.07}}, {"nucleus": "¹⁷O of atom 96", "is": "a hydroxyl's O", "neighbours_(and_how_many_O_each_metal_has)": "In at 2.11 Å (5 O), In at 2.18 Å (5 O), In at 2.27 Å (6 O); H at 0.995 Å", "from_the_defect_Å": 0.99, "in_the_perfect_film": "Ga at 2.00 Å (5 O), In at 2.09 Å (5 O), In at 2.13 Å (6 O)", "moved_from_there_Å": 3.6, "in_the_perfect_film_in_r²SCAN": {"C_Q_MHz": 3.69, "η": 0.5}, "C_Q_MHz": {"r²SCAN": -3.82, "LAK": -4.15, "HSE06": -3.8}, "η": {"r²SCAN": 0.8, "LAK": 0.71, "HSE06": 0.82}}, {"nucleus": "¹¹⁵In of atom 0", "is": "a metal with a share of the trapped electrons", "neighbours": "O at 2.06, 2.11 and 2.24 Å; nearest metal In at 2.79 Å", "from_the_defect_Å": 4.55, "in_the_perfect_film": "O at 2.05, 2.05, 2.13, 2.33, 2.36 and 2.43 Å; nearest metal Ga at 3.02 Å", "moved_from_there_Å": 1.28, "s_electrons_gained_in_r²SCAN": 0.18, "in_the_perfect_film_in_r²SCAN": {"C_Q_MHz": -378, "η": 0.41}, "C_Q_MHz": {"r²SCAN": 410, "LAK": 413, "HSE06": 431}, "η": {"r²SCAN": 0.32, "LAK": 0.39, "HSE06": 0.34}}, {"nucleus": "¹¹⁵In of atom 26", "is": "a metal with a share of the trapped electrons", "neighbours": "O at 2.10, 2.18, 2.29, 2.35 and 2.39 Å; nearest metal In at 2.79 Å", "from_the_defect_Å": 2.73, "in_the_perfect_film": "O at 2.09, 2.09, 2.11, 2.18 and 2.19 Å; nearest metal Ga at 3.18 Å", "moved_from_there_Å": 0.17, "s_electrons_gained_in_r²SCAN": 0.07, "in_the_perfect_film_in_r²SCAN": {"C_Q_MHz": 240, "η": 0.8}, "C_Q_MHz": {"r²SCAN": -342, "LAK": -353, "HSE06": -364}, "η": {"r²SCAN": 0.43, "LAK": 0.41, "HSE06": 0.42}}], "other_atoms_within_4_Å": {"columns": "the atom (and its neighbours), its distance from the defect in Å, C_Q in MHz in the perfect film in r²SCAN, the same here in r²SCAN, LAK and HSE06, and η here in r²SCAN", "rows": ["O 116 (Ga3) 1.54 4.64 4.60 4.37 4.77 0.41", "Ga 60 (4 O) 2.35 -10.4 -9.3 -9.3 -9.7 0.48", "Ga 68 (4 O) 2.56 16.0 -15.1 -15.2 -15.8 0.55", "In 15 (5 O) 2.58 256 -182 -178 -189 0.61", "O 142 (In2Ga) 2.60 4.40 3.65 3.43 3.78 0.45", "Ga 41 (5 O) 2.72 11.4 9.4 9.5 9.5 0.84", "O 162 (In2Ga2) 2.72 3.01 3.17 3.01 3.23 0.36", "O 106 (In2Ga) 2.76 6.15 5.88 5.46 6.14 0.32", "In 31 (6 O, was 5 O) 2.91 -278 -197 -195 -208 0.92", "O 125 (Ga3) 2.91 5.18 5.53 5.19 5.75 0.23", "O 137 (In2Ga, was In3Ga) 2.94 -2.26 3.92 3.62 4.15 0.79", "Ga 39 (4 O) 3.26 12.6 18.2 18.5 19.0 0.46", "O 84 (In3) 3.39 5.75 4.80 4.43 5.09 0.40", "O 152 (Ga3) 3.41 5.05 5.24 5.01 5.35 0.02", "O 150 (InGa2) 3.41 5.61 5.81 5.45 6.03 0.35", "O 156 (In2Ga) 3.41 4.77 3.05 2.96 3.09 0.64", "O 168 (InGa2) 3.49 4.19 4.27 4.04 4.35 0.40", "In 4 (5 O) 3.78 130 189 186 199 0.68", "O 176 (In2Ga) 3.83 4.94 5.23 4.85 5.44 0.45", "Ga 55 (4 O, was 5 O) 3.95 -21.6 -20.3 -20.3 -21.2 0.75"]}, "run_times": ["r²SCAN ground state, with core levels and field gradients, in VASP, 2 runs (180 to 181 atoms): 663 to 869 s each on 16 vCPUs (AMD EPYC).", "LAK ground state, with core levels and field gradients, in VASP (181 atoms): 1,047 s on 16 vCPUs (AMD EPYC).", "HSE06 ground state, with core levels and field gradients, in VASP (181 atoms): 2,744 s on 16 vCPUs (Intel Xeon)."]}